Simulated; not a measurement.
{"formula": "Hf2ZrIrN", "space_group": "Cmcm", "property": "plasma frequency and Fermi velocity", "method": {"name": "r²SCAN", "program": "The DFT code and BoltzTraP2 26.3.1", "known_error": "In our tests on 28 metals, its plasma frequencies missed the measured ones by 13% in the median and were mostly too high, most of all in the magnets Fe and FeSn, at 1.7 and 2.6 times the measured."}, "notes": ["BoltzTraP2 interpolated the bands from 551 irreducible k-points. The sums over the Fermi surface are at 300 K, without spin–orbit coupling. The plasma frequency is Drude's, unscreened. All electrons are taken to have one mean free path λ, which isn't calculated. Correlations that make electrons heavier are left out."], "structure": {"cell": {"a": 3.262, "b": 11.473, "c": 8.829}, "sites": [["Hf", "8f", 0, 0.3692, 0.0578], ["Zr", "4c", 0, 0.0549, 0.25], ["Ir", "4c", 0, 0.7482, 0.25], ["N", "4a", 0, 0, 0]], "relaxed_in": "r²SCAN", "starting_structure": "a calculated one, made by putting other elements into a structure from the Materials Project or the Crystallography Open Database and relaxing it with the learned potential PET-OMat"}, "values": {"plasma_frequency_eV": 3.19, "rms_fermi_velocity_1e5_m_per_s": 3.88, "resistivity_times_mean_free_path_1e-16_ohm_m2": 19.7, "lowest_plasma_frequency_eV": 2.48, "highest_plasma_frequency_eV": 3.83, "resistivity_times_mean_free_path_along_best_axis_1e-16_ohm_m2": 14.1, "resistivity_times_mean_free_path_along_worst_axis_1e-16_ohm_m2": 33.3}, "ground_state": {"method": "r²SCAN", "program": "dft", "energy_above_hull_meV_per_atom": 8, "magnetic_order": "none"}, "notes_on_the_results": {"notes": ["The plasma frequency is 3.83 eV along a, 3.10 along c and 2.48 along b, with a root mean square of 3.19. On their own k-mesh, these sums have 0.43 states per eV and atom at the Fermi level.", "The resistivity times λ is 14.1 × 10⁻¹⁶ Ω m² along a, 19.6 along c and 33.3 along b, with a harmonic mean of 19.7."]}, "run_times": {"this_property": ["r²SCAN single point with band energies, 5 runs (10 atoms, 288 k-points): from 10 s (bands at 88 k-points) to 23 s (bands at 551 k-points) on 16 vCPUs (AMD EPYC), summing to 89 s.", "BoltzTraP2, band interpolation and Boltzmann transport, 3 runs (10 atoms): from 4 s (6 bands, 88 irreducible k-points) to 5 s (7 bands, 551 irreducible k-points) on 4 vCPUs (AMD EPYC), summing to 13 s.", "Together these used 25 vCPU-minutes."]}}